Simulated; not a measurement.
{"formula": "Rb2LiPuBr5", "space_group": "Cmc2_1", "property": "magnetic ground state among collinear orders", "method": {"name": "r²SCAN+U (U = 1 eV on Pu)", "program": "dft", "known_error": "Our tests don't give its error for the magnetic order of a compound of Np or Pu, and it can choose the wrong order, or give one to a crystal that really has none."}, "notes": ["The moments are spins alone, and a site's is that within a sphere whose radius is about 0.4 of its atom's shortest bond.", "The values with spin–orbit coupling rest on a further run, with no atom moved and the spins started along c. All the others leave it out. A small change in an actinide's spin doesn't show that the coupling matters little.", "In our tests, r²SCAN+U put plutonium's dihalides, Pu₂Cl₅ and Pu₂Br₅ 40 to 110 meV per atom below mixtures of the metal and the trihalide. That is doubtful, since a study of the phase diagram of Pu and PuCl₃ found no lower chloride (Los Alamos report LADC-5728).", "The moments on plutonium are the spins alone, without the orbital moment, which opposes the spin and is usually as large or larger. The real moments on plutonium, and their order, may be quite different, or they may vanish. With five 5f electrons plutonium's real moment is about 1 μB at most, and with six it is zero, so a larger spin here doesn't mean a larger real moment.", "The ground state's two gaps alone don't show whether spin–orbit coupling has inverted the bands.", "With spin–orbit coupling a gap in r²SCAN+U is usually too narrow, unless the bands are inverted, so it needn't be nearer the real one than the gap without."], "caution": "Some of these results are doubtful; see the notes after them.", "values": {"magnetic_order": "ferromagnetic", "kind_of_order_is_decided_in_this_method": false, "net_moment_μB_per_formula_unit": 6.0, "magnetisation_T": 0.22, "site_moments_μB": {"Pu": 5.56}, "with_spin_orbit": {"sizes_of_spin_moments_μB": {"Pu": 5.38}, "net_spin_moment_μB_per_formula_unit": 5.86}, "without_it_on_the_same_k_points": {"sizes_of_spin_moments_μB": {"Pu": 5.56}, "net_spin_moment_μB_per_formula_unit": 6.0}, "list_of_orders": [{"order": "parallel spins", "energy_meV_per_magnetic_atom": 0}, {"order": "spins opposed in none of the Pu–Pu pairs at 4.52 Å, none at 7.74 Å and all at 9.96 Å", "energy_meV_per_magnetic_atom": 0.1}, {"order": "spins opposed in none of the Pu–Pu pairs at 4.52 Å, half at 7.74 Å and none at 9.96 Å", "energy_meV_per_magnetic_atom": 0.2}, {"order": "spins opposed in none of the Pu–Pu pairs at 4.52 Å, half at 7.74 Å and all at 9.96 Å", "energy_meV_per_magnetic_atom": 0.3}, {"order": "spins opposed in all of the Pu–Pu pairs at 4.52 Å, half at 7.74 Å and half at 9.96 Å", "energy_meV_per_magnetic_atom": 17.8}]}, "structure": {"cell": {"a": 4.519, "b": 19.402, "c": 14.247}, "sites": [["Rb", "4a", 0, 0.1064, 0], ["Rb", "4a", 0, 0.128, 0.3544], ["Li", "4a", 0, 0.452, 0.2558], ["Pu", "4a", 0, 0.1977, 0.6595], ["Br", "4a", 0, 0.0409, 0.6703], ["Br", "4a", 0, 0.2919, 0.0169], ["Br", "4a", 0, 0.3169, 0.3047], ["Br", "4a", 0, 0.3506, 0.6747], ["Br", "4a", 0, 0.5058, 0.4106]], "relaxed_in": "r²SCAN+U (U = 1 eV on Pu)", "starting_structure": "a calculated one from the Alexandria database"}, "ground_state": {"method": "r²SCAN+U", "program": "dft", "energy_above_hull_meV_per_atom": 0}, "notes_on_the_results": {"notes": ["By their coarse meshes of k-points, the list's energies can be several meV off.", "The lowest calculated mixture of competing phases rests on the fitted energy of Pu, with which that metal's compounds can be off by 1 eV for each of its atoms. Alloys and other metal-rich compounds of Pu are left out in r²SCAN+U, and one of them might lower the mixture.", "The magnetic order is undecided, since the lowest states are too close to rank with confidence. One of them has opposed spins and no net moment, and the values are for another.", "This is the lowest state found from eight collinear starts. The list's distances and energies, per Pu, are from rougher runs with fewer k-points, on the structure relaxed from parallel spins. With the full k-points, and relaxed only where that promised a gain, the best other state lies 0.1 meV per Pu higher. In the rougher runs, an opposed order at +0.4 meV per Pu has a gap in r²SCAN+U that is 0.09 eV wider than parallel spins'. The list leaves out further states, from +0.4 up.", "The electrons with a U may settle in several states, and this is the lowest that a search found in this cell."]}}